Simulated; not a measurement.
{"formula": "K2Mn3S4", "space_group": "P2/c", "property": "phonon spectrum", "method": {"name": "harmonic phonons by finite displacements in r²SCAN", "program": "The DFT code for the forces and phonopy 4.13 for the interpolation, with our own scripts for the force constants and sums", "known_error": "In our tests of r²SCAN on magnetic insulators, mostly with a U, the highest optical frequency at Γ, without any longitudinal shift, was typically 1% from the measured one and at worst 35% (17 crystals), and the entropy, which lacks the spins' part, up to 22% too low (4)."}, "notes": ["The force constants are from frozen waves at 8 distinct wavevectors, on a superlattice that is at least 11 Å across.", "The LO–TO splitting is from Born charges and ε∞ found by perturbation theory with PBEsol+U, on the crystal as relaxed in PBEsol+U, with a U of 3.9 eV on Mn, so the longitudinal modes and the highest frequency are less sure than the rest.", "The optical frequencies at Γ are without the shift of the longitudinal modes.", "The sums over the modes are given whether or not the crystal survives to each temperature, and leave out anharmonicity, thermal expansion and the spins' part.", "An instability between the calculated wavevectors could be missed, as could a weak one to a uniform strain.", "The Debye temperature is that of a Debye spectrum with the same mean frequency, and can lie far from the usual one, which rests on the sound waves.", "The dispersion's lines are in the reciprocal axes of the conventional cell, and run from Γ up to the wave that doubles the primitive cell. A point with * is interpolated, which is least sure for the lowest branches, and can make a real mode imaginary. At ζ = 0 the longitudinal modes have their shift for that direction.", "Wavevectors q are in the reciprocal axes of the conventional cell.", "The remaining notes are on the crystal's structure and ground state.", "r²SCAN can choose the wrong magnetic order, or give one to a crystal that really has none."], "caution": "The crystal's structure or ground state is in some doubt; see the notes after the results.", "values": {"has_imaginary_modes": false, "highest_frequency_cm-1": 345, "optical_frequencies_at_gamma_cm-1": [64, 65, 67, 68, 70, 86, 88, 90, 90, 94, 101, 102, 102, 105, 108, 112, 114, 116, 119, 123, 124, 128, 130, 152, 152, 176, 180, 207, 215, 222, 224, 224, 225, 234, 237, 281, 282, 282, 283, 283, 286, 290, 291, 291, 300, 306, 309, 316, 320, 321, 325], "highest_longitudinal_frequency_at_gamma_cm-1": 345, "frequencies_at_zone_boundary_cm-1": {"q = (1/2, 0, 0)": [29, 39, 58, 60, 66, 68, 70, 77, 81, 85, 86, 88, 90, 99, 102, 107, 109, 110, 115, 115, 116, 118, 119, 122, 128, 144, 152, 157, 172, 180, 206, 215, 222, 225, 226, 226, 233, 236, 280, 280, 281, 282, 285, 285, 290, 290, 292, 306, 306, 309, 310, 321, 326, 344], "q = (0, 0, 1/2)": [36, 36, 42, 42, 63, 63, 70, 70, 82, 82, 92, 92, 98, 98, 106, 106, 108, 108, 110, 110, 119, 119, 121, 121, 130, 130, 155, 155, 178, 178, 212, 212, 223, 223, 225, 225, 235, 235, 282, 282, 284, 284, 285, 285, 290, 290, 305, 305, 311, 311, 318, 318, 330, 330], "q = (0, 1/2, 0)": [42, 57, 59, 67, 68, 72, 72, 75, 87, 88, 89, 92, 92, 94, 96, 102, 104, 109, 117, 117, 121, 123, 124, 126, 128, 133, 142, 143, 160, 160, 225, 226, 226, 226, 228, 228, 240, 240, 277, 279, 283, 284, 286, 288, 293, 293, 299, 304, 304, 305, 307, 315, 326, 327], "q = (1/2, 0, 1/2)": [47, 47, 55, 55, 64, 64, 73, 73, 79, 79, 89, 89, 96, 96, 106, 106, 108, 108, 110, 110, 114, 114, 124, 124, 132, 132, 158, 158, 176, 176, 212, 212, 223, 223, 225, 225, 235, 235, 277, 277, 283, 283, 286, 286, 290, 290, 304, 304, 306, 306, 314, 314, 336, 336], "q = (0, 1/2, 1/2)": [47, 47, 56, 56, 71, 71, 80, 80, 82, 82, 93, 93, 100, 100, 106, 106, 110, 110, 114, 114, 121, 121, 124, 124, 130, 130, 133, 133, 162, 162, 225, 225, 226, 226, 229, 229, 238, 238, 280, 280, 281, 281, 289, 289, 293, 293, 301, 301, 305, 305, 313, 313, 325, 325], "q = (1/2, 1/2, 1/2)": [52, 52, 64, 64, 72, 72, 74, 74, 82, 82, 96, 96, 101, 101, 103, 103, 106, 106, 110, 110, 122, 122, 128, 128, 131, 131, 134, 134, 164, 164, 224, 224, 225, 225, 230, 230, 238, 238, 276, 276, 278, 278, 290, 290, 293, 293, 299, 299, 311, 311, 314, 314, 321, 321], "q = (1/2, 1/2, 0)": [56, 59, 69, 70, 73, 73, 76, 78, 85, 85, 88, 92, 93, 97, 98, 101, 103, 105, 107, 110, 120, 121, 122, 127, 132, 134, 142, 145, 162, 163, 226, 226, 226, 226, 226, 226, 240, 240, 275, 277, 278, 279, 286, 289, 293, 293, 299, 301, 307, 308, 316, 320, 320, 321]}, "dispersion_cm-1": {"(ζ, 0, 0)": {"ζ = 0": [0, 0, 0, 64, 65, 67, 68, 70, 86, 89, 90, 90, 94, 101, 102, 105, 108, 108, 112, 114, 116, 119, 123, 124, 128, 151, 152, 158, 176, 180, 207, 215, 222, 224, 224, 225, 234, 237, 281, 282, 282, 283, 283, 286, 290, 291, 291, 300, 306, 309, 316, 321, 325, 345], "ζ = 1/4*": [19, 24, 50, 60, 64, 66, 70, 73, 80, 84, 86, 91, 92, 97, 104, 107, 108, 109, 114, 115, 117, 119, 122, 123, 128, 151, 152, 154, 174, 180, 206, 215, 222, 224, 225, 225, 233, 237, 278, 281, 281, 285, 285, 285, 290, 290, 291, 302, 307, 309, 314, 320, 326, 344], "ζ = 1/2": [29, 39, 58, 60, 66, 68, 70, 77, 81, 85, 86, 88, 90, 99, 102, 107, 109, 110, 115, 115, 116, 118, 119, 122, 128, 144, 152, 157, 172, 180, 206, 215, 222, 225, 226, 226, 233, 236, 280, 280, 281, 282, 285, 285, 290, 290, 292, 306, 306, 309, 310, 321, 326, 344]}, "(0, ζ, 0)": {"ζ = 0": [0, 0, 0, 65, 66, 67, 70, 76, 86, 88, 90, 94, 95, 101, 102, 102, 105, 108, 112, 114, 116, 119, 123, 124, 130, 130, 152, 152, 176, 180, 207, 215, 222, 224, 224, 225, 237, 240, 281, 282, 282, 283, 283, 290, 291, 291, 300, 306, 309, 316, 320, 321, 325, 339], "ζ = 1/4*": [24, 39, 56, 59, 65, 75, 77, 80, 82, 86, 88, 89, 94, 96, 99, 101, 105, 106, 111, 112, 112, 122, 123, 124, 128, 140, 154, 155, 162, 165, 213, 220, 224, 225, 226, 231, 237, 240, 279, 280, 281, 284, 285, 287, 292, 293, 301, 304, 305, 314, 314, 317, 324, 334], "ζ = 1/2": [42, 57, 59, 67, 68, 72, 72, 75, 87, 88, 89, 92, 92, 94, 96, 102, 104, 109, 117, 117, 121, 123, 124, 126, 128, 133, 142, 143, 160, 160, 225, 226, 226, 226, 228, 228, 240, 240, 277, 279, 283, 284, 286, 288, 293, 293, 299, 304, 304, 305, 307, 315, 326, 327]}, "(0, 0, ζ)": {"ζ = 0": [0, 0, 0, 64, 67, 67, 68, 73, 86, 88, 90, 90, 94, 101, 102, 104, 105, 112, 112, 114, 116, 119, 123, 124, 128, 133, 152, 152, 176, 180, 207, 222, 222, 224, 224, 225, 234, 237, 281, 282, 282, 283, 286, 290, 291, 291, 300, 306, 309, 315, 316, 321, 325, 338], "ζ = 1/4*": [19, 22, 33, 52, 59, 66, 72, 78, 83, 87, 90, 92, 96, 98, 102, 105, 105, 110, 111, 113, 118, 119, 122, 122, 129, 132, 153, 154, 177, 179, 208, 218, 222, 224, 225, 225, 234, 236, 282, 282, 282, 283, 285, 289, 290, 291, 302, 306, 309, 313, 317, 320, 326, 335], "ζ = 1/2": [36, 36, 42, 42, 63, 63, 70, 70, 82, 82, 92, 92, 98, 98, 106, 106, 108, 108, 110, 110, 119, 119, 121, 121, 130, 130, 155, 155, 178, 178, 212, 212, 223, 223, 225, 225, 235, 235, 282, 282, 284, 284, 285, 285, 290, 290, 305, 305, 311, 311, 318, 318, 330, 330]}}, "density_of_states": {"bin_width_cm-1": 20, "percent_of_modes": [0, 1, 5, 8, 12, 14, 7, 4, 4, 0, 2, 12, 0, 3, 12, 10, 4, 0]}, "mean_frequency_cm-1": 179, "mean_frequency_by_element_cm-1": {"K": 95, "Mn": 175, "S": 224}, "debye_temperature_of_the_mean_frequency_K": 343, "widest_gap_cm-1": 34, "branch_groups": [{"branches": 30, "range_cm-1": [0, 180], "kinetic_energy_percent": {"K": 40, "Mn": 35, "S": 25}}, {"branches": 8, "range_cm-1": [206, 241], "kinetic_energy_percent": {"S": 60, "Mn": 39}}, {"branches": 16, "range_cm-1": [275, 345], "kinetic_energy_percent": {"S": 73, "Mn": 27}}], "zero_point_energy_meV_per_atom": 33.2, "vibrational_free_energy_meV_per_atom": {"50 K": 33, "100 K": 28, "200 K": 9, "298 K": -21, "600 K": -155, "1000 K": -392}, "vibrational_entropy_J_per_K_mol_atoms": {"50 K": 4.1, "100 K": 11.9, "200 K": 24.7, "298 K": 33.6, "600 K": 50.3, "1000 K": 62.9}, "isochoric_heat_capacity_J_per_K_mol_atoms": {"50 K": 7.6, "100 K": 15.0, "200 K": 21.3, "298 K": 23.1, "600 K": 24.5, "1000 K": 24.8}, "isochoric_specific_heat_at_298_K_J_per_g_K": 0.561, "mean_on_site_force_constant_N_per_m": {"K": 22, "Mn": 125, "S": 108}, "rms_displacement_along_one_axis_at_298_K_Å": {"K": 0.169, "Mn": 0.116, "S": 0.119}, "rms_displacement_along_one_axis_at_0_K_Å": {"K": 0.071, "Mn": 0.05, "S": 0.056}, "rms_displacement_by_axis_at_298_K_Å": {"K": {"a": 0.164, "b": 0.177, "c": 0.164}, "Mn": {"a": 0.12, "b": 0.113, "c": 0.114}, "S": {"a": 0.118, "b": 0.12, "c": 0.119}}}, "structure": {"cell": {"a": 7.211, "b": 5.718, "c": 11.077, "beta": 112.48}, "sites": [["K", "2a", 0, 0, 0], ["K", "2e", 0, 0.4872, 0.25], ["Mn", "2f", 0.5, 0.7504, 0.25], ["Mn", "4g", 0.4994, 0.2499, 0.0134], ["S", "4g", 0.291, 0.0236, 0.8307], ["S", "4g", 0.2912, 0.4756, 0.5653]], "relaxed_in": "r²SCAN", "starting_structure": "a calculated one from the Materials Project"}, "ground_state": {"method": "r²SCAN", "program": "dft", "energy_above_hull_meV_per_atom": 0, "magnetic_order": "antiferromagnetic"}, "notes_on_the_results": {"notes": ["The zone's boundary is listed only where a wave doubles the cell. The softest mode there has 57% of its kinetic energy on Mn and 42% on S, and moves the atoms mostly along b.", "The forces are those of its calculated antiferromagnetic order at 0 K.", "The remaining notes are on the crystal's structure and ground state.", "Without a U, the gap in r²SCAN of a compound with moments on an open d shell can be several times too narrow."]}, "run_times": {"this_property": ["r²SCAN single point, 135 runs (spin-polarised): from 18 s (18 atoms, 64 k-points) to 90 s (36 atoms, 32 k-points) on 16 vCPUs, summing to 2.1 h.", "PBEsol+U single point (18 atoms, 24 k-points, spin-polarised): 22 s on 4 vCPUs (AMD EPYC).", "PBEsol+U single point (18 atoms, 96 k-points, spin-polarised): 21 s on 16 vCPUs (AMD EPYC).", "PBEsol+U relaxation (18 atoms, 24 k-points, spin-polarised, 5 steps): 9 s on 16 vCPUs (AMD EPYC).", "PBEsol+U single point with band energies, 2 runs (18 atoms, 96 k-points, spin-polarised): 24 s (bands at 16 k-points) and 37 s (bands at 64 k-points) on 16 vCPUs (AMD EPYC).", "PBEsol+U DFPT permittivity and Born charges with their ground state (18 atoms, 36 k-points, further k-points of its own for the field's response, spin-polarised): 77 s on 16 vCPUs (AMD EPYC).", "phonopy, phonon spectrum and thermal properties from given force constants (18 atoms): 4 s on 4 vCPUs (AMD EPYC).", "phonopy, phonon density of states from given force constants (18 atoms): 2 s on 4 vCPUs (AMD EPYC).", "phonopy, phonon dispersion from given force constants (18 atoms): 2 s on 4 vCPUs (AMD EPYC).", "Together these used 35 vCPU-hours."]}}